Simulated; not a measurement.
{"formula": "Ca2MgAs2", "space_group": "Cmc2_1", "property": "point defect", "of": {"defect": "O on As's site", "site": ["As", "4a", 0, 0.1767, 0.7513]}, "method": {"name": "HSE06 supercell at one k-point, with the atoms held where r²SCAN+rVV10 left them after a search in PBEsol, and corrected for its size", "program": "VASP 6.6.1, with our DFT code for the band gap and the permittivities, and pydefect 0.10.1 for the correction"}, "notes": ["Charges from +1 to −3 were calculated, in a supercell of 50 atoms whose images lie 11.0 Å apart. There, at one mean-value k-point, away from Γ, VASP relaxed 23 defect structures with PBEsol, and then, with r²SCAN+rVV10, the best at each charge that the defect held. A relaxation stops, often at its first step in the second functional, once it is predicted to gain under 4 meV more in the first or 8 meV in the second, and that gain is counted. One that runs out of steps may have up to 50 meV left. The size correction (after Kumagai and Oba) uses a static permittivity of 14.3 to 15.1 by axis. Of two sites it is on the one that is lowest at a charge of +1, by 0.61 eV in PBEsol. Its other charges were started only there, and on another site its levels may differ.", "Only the nearest neighbours are listed, so longer bonds may be left out.", "The remaining notes are on the crystal's structure and ground state.", "The gap in r²SCAN+rVV10 is typically 20 to 30% too narrow, by our tests."], "caution": "Some of these results are doubtful; see the notes after them.", "structure": {"cell": {"a": 4.284, "b": 16.198, "c": 7.205}, "sites": [["Ca", "4a", 0, 0.0345, 0], ["Ca", "4a", 0, 0.2013, 0.3364], ["Mg", "4a", 0, 0.4022, 0.157], ["As", "4a", 0, 0.1767, 0.7513], ["As", "4a", 0, 0.4383, 0.7918]], "relaxed_in": "r²SCAN+rVV10", "starting_structure": "a calculated one, made by putting other elements into a structure from the Materials Project or the Crystallography Open Database and relaxing it with the learned potential PET-OMat"}, "values": {"host_band_gap_eV": 1.9, "stable_charges": [1, 0, -1], "transition_levels": [{"charges": "+1/0", "above_valence_band_eV": 1.57, "below_conduction_band_eV": 0.33}, {"charges": "0/-1", "above_valence_band_eV": 1.61, "below_conduction_band_eV": 0.28}]}, "ground_state": {"method": "r²SCAN+rVV10", "program": "our DFT code", "energy_above_hull_meV_per_atom": 0, "magnetic_order": "none"}, "notes_on_the_results": {"notes": ["VASP then ran HSE06 on four of the defect's structures and on the perfect cell, with the atoms held. Those are the states that were stable in r²SCAN or might become so, and the hybrid hasn't tested any other charge. The valence-band top is the perfect cell's highest level, moved by r²SCAN's step from its k-point to the true top, and the gap of 1.9 eV is HSE06's by our DFT code.", "As the Fermi level rises through the gap, the defect's charge goes from +1 to 0, then −1. (+1/0) lies 1.57 eV above the valence-band top and 0.33 eV below the conduction-band bottom. (0/−1) lies 1.61 eV above the valence-band top and 0.28 eV below the conduction-band bottom.", "Counting from the valence-band top, the study from r²SCAN+rVV10's energies, in the same gap, has (+1/0) at 1.45 eV; (0/−1) at 1.61 eV.", "At a charge of +1, it has 2 Mg at 1.97 Å and 2 Ca at 2.25 to 2.62 Å, where As had 2 Mg at 2.58 Å and 4 Ca at 2.92 to 3.02 Å (of which 3 Ca are now 3.52 to 4.20 Å away), and lies 1.2 Å off the site. At a charge of 0, with one unpaired electron and 44% of the atoms' spin on one O and two Ca, it has 2 Mg at 2.01 Å and 3 Ca at 2.41 to 2.56 Å, where As had 2 Mg at 2.58 Å and 4 Ca at 2.92 to 3.02 Å (of which 2 Ca are now 4.17 Å away), and lies 1.4 Å off the site. At a charge of −1, it has 4 Ca at 2.23 to 2.30 Å, where As had 2 Mg at 2.58 Å and 4 Ca at 2.92 to 3.02 Å (of which 1 Ca is now 5.44 Å away and 2 Mg are now 3.70 to 3.78 Å away), and lies 1.9 Å off the site, and 3 Ca atoms have moved 0.6 to 0.7 Å off their sites.", "The charge 0 is stable by only 0.02 eV, which is within this method's error, so it may not be stable at all."], "on_the_method": {"known_error": "Twenty donors' levels were 0.13 eV from measured ones on average, but the eight deeper than 0.1 eV were 0.3 off and the worst 1.2."}}, "run_times": {"this_property": ["Our DFT code, r²SCAN single point, 2 runs (10 atoms): 10 s (48 k-points) and 23 s (162 k-points) on 4 vCPUs (AMD EPYC).", "Our DFT code, r²SCAN single point with band energies, 4 runs (10 atoms, 48 k-points): from 9 s (bands at 7 k-points) to 32 s (bands at 67 k-points) on 4 vCPUs (AMD EPYC), summing to 66 s.", "Our DFT code, HSE06 single point with band energies (10 atoms, 48 k-points, bands at 2 k-points): 75 s on 16 vCPUs (AMD EPYC).", "Our DFT code, r²SCAN single point with band energies (10 atoms, 80 k-points, bands at 4 k-points): 14 s on 4 vCPUs (AMD EPYC).", "Our DFT code, r²SCAN DFPT Γ-point phonons, permittivity and Born charges with their ground state (10 atoms, 60 k-points, further k-points of its own for the field's response): 41 s on 16 vCPUs (AMD EPYC).", "pydefect, finite-size charge corrections, 26 runs: 2 to 3 s each on 4 vCPUs, summing to 58 s.", "Its runs, timed or not, include those on the perfect crystal, and the semilocal search for the defect's structures."]}}